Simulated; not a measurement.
{"formula": "C7H8ClN3O4S2", "space_group": "P2_1", "property": "refractive index and optical absorption", "method": {"name": "r²SCAN+rVV10 by independent particles, moved to HSE06's gap, without excitons, local fields, phonons or spin–orbit coupling", "program": "dft", "known_error": "In our tests on three crystals of molecules or rare-gas atoms the refractive index was 6 to 9% too high, partly because their relaxed cells are denser than the measured ones."}, "notes": ["Local fields, which are strong in a molecule or a molecular ion, would lower the index most along its bonds, and can halve the birefringence, though they hardly changed a carbonate's.", "The onsets rest on HSE06's gap, which is too narrow in such crystals, and leave out excitons, which lower a real edge and so take back much of that error, or reverse it. In our two tests, that gap lay 0.3 and 0.4 eV above the measured edge of absorption.", "Coordinates of k are in the reciprocal axes of the conventional cell.", "The remaining notes are on the crystal's structure and ground state.", "In a crystal of molecules, the gap in r²SCAN+rVV10 was typically 35 to 45% narrower than by G₀W₀ in our tests."], "values": {"refractive_index_at_long_wavelengths": 1.74, "electronic_permittivity": 3.04, "refractive_index_at_589_nm": 1.79, "refractive_index_at_589_nm_by_polarisation": {"along b": 1.6, "at 4° from a": 1.78, "nearly perpendicular to the ab plane": 1.97}, "birefringence_at_long_wavelengths": 0.315, "birefringence_at_589_nm": 0.374, "abbe_number": 21, "onset_of_direct_absorption_at_1_per_μm_eV": 4.29, "onset_above_band_gap_eV": 0.02, "onset_of_direct_absorption_at_10_per_μm_eV": 4.3, "direct_absorption_at_589_nm_per_μm": 0, "efficiency_of_an_ideal_solar_cell_0.5_μm_thick_by_direct_absorption_percent": 0.0}, "structure": {"cell": {"a": 7.219, "b": 8.475, "c": 9.9, "beta": 111.1}, "sites": [["C", "2a", 0.0091, 0, 0.0811], ["C", "2a", 0.0001, 0.5268, 0.5432], ["C", "2a", 0.068, 0.9951, 0.3426], ["C", "2a", 0.1164, 0.9932, 0.5976], ["C", "2a", 0.2635, 0.9343, 0.3809], ["C", "2a", 0.3101, 0.9323, 0.6345], ["C", "2a", 0.382, 0.9061, 0.5237], ["H", "2a", 0.0286, 0.381, 0.9626], ["H", "2a", 0.0707, 0.5839, 0.0031], ["H", "2a", 0.1482, 0.5733, 0.568], ["H", "2a", 0.1819, 0.5787, 0.8128], ["H", "2a", 0.2666, 0.1368, 0.1496], ["H", "2a", 0.385, 0.0371, 0.9624], ["H", "2a", 0.4437, 0.6206, 0.1023], ["H", "2a", 0.4679, 0.3628, 0.45], ["O", "2a", 0.2952, 0.7422, 0.1853], ["O", "2a", 0.3491, 0.3381, 0.1974], ["O", "2a", 0.3586, 0.7581, 0.8624], ["O", "2a", 0.4406, 0.4419, 0.7128], ["N", "2a", 0.0492, 0.5257, 0.7949], ["N", "2a", 0.2221, 0.0231, 0.1169], ["N", "2a", 0.4952, 0.0214, 0.9225], ["S", "2a", 0.3539, 0.8988, 0.2426], ["S", "2a", 0.4604, 0.8772, 0.8114], ["Cl", "2a", 0.014, 0.0283, 0.7279]], "relaxed_in": "r²SCAN+rVV10", "starting_structure": "a measured one from the Crystallography Open Database"}, "ground_state": {"method": "r²SCAN+rVV10", "program": "dft", "energy_above_hull_meV_per_atom": 282, "magnetic_order": "none"}, "notes_on_the_results": {"notes": ["Every transition is moved up by 0.79 eV, which makes the least direct gap 4.29 eV, as in HSE06. The band gap in HSE06 is 4.27 eV, and without phonons nothing is absorbed between the two.", "The transition across r²SCAN+rVV10's least direct gap, at a point near k = (0.28, 0, −0.17), is weak: its Kane energy 2|p|²/m is 0.51 eV, as a mean over polarisations. That is summed over the 2 transitions within about 0.03 eV of the lowest. The first transition at that point whose mean Kane energy is 1 eV or more lies 0.36 eV higher. But absorption is strong just above that gap, so the transition across the least direct gap doesn't describe the edge.", "Up to 11 eV, the mean ε₂, smoothed by 0.1 eV, has peaks of 6.5 at 4.7 eV, 4.7 at 5.5 eV and 0.86 at 7.6 eV."]}, "run_times": {"this_property": ["HSE06 single point with band energies (50 atoms, 12 k-points, bands at 8 k-points): 39 s on 16 vCPUs (AMD EPYC).", "r²SCAN+rVV10 single point with independent-particle optics (50 atoms, 36 k-points, 224 bands, k·p interpolation between the k-points): 82 s on 16 vCPUs (Intel Xeon).", "r²SCAN+rVV10 single point with independent-particle optics (50 atoms, 36 k-points, 1 k-point for the optics, 79 empty bands): 31 s on 16 vCPUs (AMD EPYC).", "Together these used 41 vCPU-minutes."]}}